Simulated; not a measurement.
{"formula": "C4H11NO3S", "space_group": "P2_1/c", "property": "relaxed structure and formation energy", "method": {"name": "r²SCAN+rVV10", "program": "dft", "known_error": "On molecular and organic crystals with hydrogen in our tests, none with a Hubbard U, it put 14 formation energies 0.1 eV per atom below their measured enthalpies, and made volumes 5% too small, on average. Its competing phases and elements may have used any of our builds. Put on one zero, their energies agreed within 0.13 meV per atom in nine of ten, but about one magnetic run in fifty ended in another state."}, "notes": ["The hull is built from a list of measured and predicted phases of these elements, in the same method. Most of those were relaxed by a learned potential and then loosely by DFT, which in a few left the potential's cell as it was.", "The formation energy leaves out zero-point energy, which matters with so much hydrogen, and in our tests those of compounds rich in N–H bonds lay 0.06 to 0.19 eV per atom below their measured enthalpies.", "The cohesive energy is relative to free atoms, and not to free molecules.", "An organic compound can lie far above the hull and still keep, since its bonds change only over high barriers.", "The groups are judged by their atoms' distances, and leave out bonds to metals.", "A label such as C1 counts that element's sites, in the structure's order.", "The formation energy is relative to graphite, H₂ molecules, O₂ molecules, N₂ molecules and orthorhombic S₈.", "Our list of phases has no other structure of this formula, so none was compared.", "In a crystal of molecules, the gap in r²SCAN+rVV10 was typically 35 to 45% narrower than by G₀W₀ in our tests."], "structure": {"cell": {"a": 5.234, "b": 14.609, "c": 8.641, "beta": 90.48}, "sites": [["C", "4e", 0.1589, 0.1214, 0.1517], ["C", "4e", 0.179, 0.5078, 0.8364], ["C", "4e", 0.282, 0.029, 0.1839], ["C", "4e", 0.2994, 0.5965, 0.891], ["H", "4e", 0.0282, 0.0169, 0.6734], ["H", "4e", 0.0449, 0.615, 0.3754], ["H", "4e", 0.034, 0.6765, 0.7721], ["H", "4e", 0.1803, 0.1665, 0.2522], ["H", "4e", 0.2116, 0.0438, 0.4262], ["H", "4e", 0.2338, 0.6145, 1.0066], ["H", "4e", 0.2433, 0.5184, 0.5885], ["H", "4e", 0.2905, 0.7342, 0.8432], ["H", "4e", 0.3111, 0.6703, 0.6816], ["H", "4e", 0.4897, 0.0365, 0.1921], ["H", "4e", 0.5074, 0.5931, 0.8922], ["O", "4e", 0.1722, 0.2271, 0.4964], ["O", "4e", 0.2411, 0.1309, 0.8523], ["O", "4e", 0.4285, 0.6867, 0.4754], ["N", "4e", 0.2287, 0.6748, 0.7893], ["S", "4e", 0.2922, 0.1827, -0.0054]], "relaxed_in": "r²SCAN+rVV10", "before_relaxation": {"source": "a measured one from the Crystallography Open Database", "space_group": "P2_1/c", "cell": {"a": 5.282, "b": 14.949, "c": 8.746, "beta": 91.69}, "sites": [["C", "4e", 0.1651, 0.1218, 0.1598], ["C", "4e", 0.1782, 0.5093, 0.8339], ["C", "4e", 0.2852, 0.0306, 0.1888], ["C", "4e", 0.2964, 0.5972, 0.8856], ["H", "4e", 0.0061, 0.0187, 0.6832], ["H", "4e", 0.0182, 0.6134, 0.3624], ["H", "4e", 0.0628, 0.6724, 0.7593], ["H", "4e", 0.183, 0.1578, 0.2546], ["H", "4e", 0.2005, 0.0347, 0.4177], ["H", "4e", 0.2368, 0.6121, 0.9887], ["H", "4e", 0.2479, 0.5095, 0.6008], ["H", "4e", 0.2804, 0.7246, 0.8237], ["H", "4e", 0.316, 0.6643, 0.6909], ["H", "4e", 0.4713, 0.0369, 0.2008], ["H", "4e", 0.4828, 0.5902, 0.893], ["O", "4e", 0.1752, 0.23, 0.5097], ["O", "4e", 0.2436, 0.1331, 0.8671], ["O", "4e", 0.4298, 0.6873, 0.4608], ["N", "4e", 0.2327, 0.6718, 0.7796], ["S", "4e", 0.2957, 0.1829, 0.0079]]}}, "values": {"formation_energy_eV_per_atom": -0.507, "energy_above_hull_meV_per_atom": 95, "cohesive_energy_eV_per_atom": 4.15, "band_gap_eV": 6.24, "gap_is_direct": false, "least_direct_gap_eV": 6.3, "density_g_per_cm3": 1.54, "volume_Å3_per_atom": 8.26, "magnetic_order": "none", "covalent_groups_of_non_metals_per_formula_unit": {"C4H11NO3S": 1}, "dimensions_of_bonding": 0, "is_polar": false, "nearest_neighbours_Å": {"H–N": 1.03, "C–H": 1.09, "O–S": 1.46}, "neighbours": {"C1": "2 H at 1.09 Å (108° apart), 1 C at 1.52 Å and 1 S at 1.77 Å (C–C–S 115°)", "C2 and C3": "2 H at 1.09 to 1.10 Å (107° apart) and 2 C at 1.51 to 1.53 Å (C–C–C 109 to 115°)", "C4": "2 H at 1.09 Å (109° apart), 1 N at 1.49 Å and 1 C at 1.51 Å (N–C–C 112°)", "H1, H2, H4, H5, H6, H7, H10 and H11": "1 C at 1.09 to 1.10 Å", "H3, H8 and H9": "1 N at 1.03 to 1.04 Å, facing 1 O at 1.77 to 1.91 Å (N–H···O 145 to 168°)", "O1, O2 and O3": "1 S at 1.46 to 1.48 Å", "N": "3 H (2 at 1.03 and 1 at 1.04 Å) and 1 C at 1.49 Å", "S": "3 O (1 at 1.46, 1 at 1.47 and 1 at 1.48 Å) and 1 C at 1.77 Å"}, "lowest_mixture_of_other_formulas": [{"formula": "H2O", "space_group": "R-3", "share_of_atoms": 0.45, "formation_energy_eV_per_atom": -1.067, "structure_is_from": "the Materials Project"}, {"formula": "(NH4)2S", "space_group": "Fm-3m", "share_of_atoms": 0.206, "formation_energy_eV_per_atom": -0.377, "structure_is_from": "OQMD"}, {"formula": "C", "share_of_atoms": 0.188}, {"formula": "(NH4)2S5", "space_group": "P2_1/c", "share_of_atoms": 0.094, "formation_energy_eV_per_atom": -0.3, "structure_is_from": "the Materials Project"}, {"formula": "CH4", "space_group": "I-43m", "share_of_atoms": 0.062, "formation_energy_eV_per_atom": -0.258, "structure_is_from": "the Materials Project"}], "energy_above_that_mixture_meV_per_atom": 95}, "measured": ["Measured at 180 K: a = 5.282 Å, b = 14.949 Å, c = 8.746 Å and β = 91.69° (Kong et al., Journal of the American Chemical Society, 2012; COD 4118574). The relaxed volume is 4.3% smaller. In the measured cell, the relaxed fractional coordinates put every atom but H within 0.14 Å of its measured place, and every H within 0.23 Å. A measured place of H is often rough, above all where it was found with X-rays, which hardly see H and put it too near the atom that it is bonded to.", "Measured: volume 8.63 Å³/atom (180 K, diffraction)."], "notes_on_the_results": {"notes": ["DFT reaches this structure both by itself and after a learned potential has taken the relaxation's first steps. No distortion of lower symmetry was looked for, except any that an order of spins or orbitals brings, so the crystal may be unstable against one.", "The strongest bonds, judged by their lengths, form separate C₄H₁₁O₃NS groups, and the shortest contact between those is H–O at 1.77 Å. Between atoms other than H it is O–N at 2.78 Å.", "The relaxed crystal is itself among the listed phases, and the Materials Project or the COD lists a sample in its space group.", "No moments survive from a start with parallel spins.", "The band gap is indirect, from the zone-boundary point k = (0.5, 0, 0) to Γ. The least direct gap lies at Γ. Here k is in the reciprocal axes of the conventional cell."]}, "run_times": {"relaxation_and_ground_state": ["The learned potential PET-MAD, first guess at the structure, which DFT may not use (80 atoms): 43 s on 4 vCPUs (AMD EPYC).", "r²SCAN+rVV10 single point, 2 runs (80 atoms, 16 k-points, spin-polarised): 9 to 24 s each on 16 vCPUs.", "r²SCAN+rVV10 relaxation, 4 runs (80 atoms): from 8 s (12 k-points, 5 steps) to 37 s (60 k-points, 2 steps) on 16 vCPUs, summing to 81 s.", "r²SCAN+rVV10 single point with band energies, 2 runs (80 atoms, 16 k-points): 7 s (bands at 10 k-points) and 14 s (bands at 50 k-points) on 16 vCPUs (AMD EPYC).", "Together these used 39 vCPU-minutes."]}}